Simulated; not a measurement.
{"formula": "ScZrCu2Sn2", "space_group": "P3m1", "property": "Bader charges", "method": {"name": "r²SCAN, with Bader's analysis of the density", "program": "our DFT code", "known_error": "In our tests on over 100 crystals, our DFT code's and VASP's mean charges of an element differed by 0.01 e in the median, and by about 0.3 e at most, in perchlorates, where our DFT code's match a calculation with all the electrons."}, "notes": ["A Bader charge is not an oxidation state: in a salt it's usually smaller, and in an alloy it also counts how the atoms share the space.", "Our own script averages the atoms' charges, and gives any maximum of the density on a bond between two like atoms of a non-metal or metalloid to those atoms.", "Electrons between the atoms, as in an electride, count as an atom's unless the density has a maximum there.", "The values leave out spin–orbit coupling."], "structure": {"cell": {"a": 4.418, "c": 6.715}, "sites": [["Sc", "1a", 0, 0, 0], ["Zr", "1a", 0, 0, 0.4991], ["Cu", "1b", "1/3", "2/3", 0.1739], ["Cu", "1c", "2/3", "1/3", 0.6671], ["Sn", "1b", "1/3", "2/3", 0.764], ["Sn", "1c", "2/3", "1/3", 0.2563]], "relaxed_in": "r²SCAN", "starting_structure": "a calculated one from the Open Quantum Materials Database"}, "values": {"mean_charges_e": {"Sc": 1.48, "Zr": 1.34, "Cu": -0.62, "Sn": -0.79}, "mean_basin_volumes_Å3": {"Sc": 11.9, "Zr": 16.3, "Cu": 16.8, "Sn": 25.8}}, "ground_state": {"method": "r²SCAN", "program": "our DFT code", "energy_above_hull_meV_per_atom": 20, "magnetic_order": "none"}, "run_times": {"this_property": ["Our DFT code, r²SCAN single point with Bader charges (6 atoms, 972 k-points): 34 s on 4 vCPUs (AMD EPYC)."]}}